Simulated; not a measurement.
{"formula": "Cu", "space_group": "Fm-3m", "property": "relaxed structure and ground state", "method": {"name": "rev-vdW-DF2", "program": "VASP 6.6.1", "in_general": "The crystal is relaxed with density functional theory in VASP, a plane-wave PAW code, using rev-vdW-DF2, a nonlocal van der Waals functional, with spin. DFT starts from a learned potential's guess (PET-MAD or PET-OMat) where that lies near the starting structure, and from the starting structure too where the guess goes far. A few collinear magnetic orders are tried wherever a moment survives, and the relaxation keeps the starting symmetry unless such an order lowers it. All this is at 0 K, for perfectly ordered crystals, without zero-point energy, spin–orbit coupling or a Hubbard U. VASP gives the energies, forces and stresses, and our own optimiser moves the atoms and the cell, with the stress corrected for the finite cutoff."}, "structure": {"cell": {"a": 3.608}, "sites": [["Cu", "4a", 0, 0, 0]], "relaxed_in": "rev-vdW-DF2", "starting_structure": "a measured one from the Crystallography Open Database", "before_relaxation": {"space_group": "Fm-3m", "cell": {"a": 3.613}, "sites": [["Cu", "4a", 0, 0, 0]]}}, "values": {"volume_Å3_per_atom": 11.74, "density_g_per_cm3": 8.99, "formation_energy_eV_per_atom": 0.0, "band_gap_eV": 0.0, "magnetic_order": "none"}, "measured": ["Measured at 293 K: a = 3.613 Å (Suh et al., Journal of Materials Science, 1988; COD 9013014). The relaxed volume is 0.4% smaller."], "notes_on_the_results": {"notes": ["Relaxed Cu: space group Fm-3m, 1 atom in the primitive cell, 11.74 Å³ per atom, 8.99 g/cm³", "Neighbours: Cu has 12 Cu at 2.55 Å [cuboctahedron].", "Formation energy: 0.000 eV per atom, from fcc Cu (space group Fm-3m).", "Magnetism: no moments. No lower state came from starting with parallel spins.", "Band gap (rev-vdW-DF2): none, so it is a metal. The density of states at the Fermi level, averaged over about 0.1 eV, is 0.30 per eV per atom."]}, "run_times": {"this_calculation": ["VASP, rev-vdW-DF2 single point, 3 runs (1 atom, light settings): from 6 s (15×15×15 k-mesh) to 9 s (15×15×15 k-mesh, spin-polarised) on 16 vCPUs, summing to 24 s.", "The learned potential PET-OMat, finite-difference Hessian to precondition DFT's relaxation, 2 runs (1 atom): 10 s each on 4 vCPUs (AMD EPYC).", "VASP, rev-vdW-DF2 relaxation, 2 runs (1 atom, 3 steps): 25 s (16×16×16 k-mesh) and 41 s (21×21×21 k-mesh) on 16 vCPUs.", "VASP, rev-vdW-DF2 single point with band energies (1 atom, 15×15×15 k-mesh, bands at 298 k-points): 14 s on 16 vCPUs (AMD EPYC).", "Together these used 29 vCPU-minutes."]}}